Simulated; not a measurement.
{"formula": "BaCrSe2F", "space_group": "P2_1/m", "property": "lattice thermal conductivity", "of": {"temperature_K": 300}, "method": {"name": "the phonons' Boltzmann equation with three-phonon, four-phonon and isotope scattering but none by spins, and wave-like tunnelling between branches, on forces from r²SCAN", "program": "The DFT code, phono3py 4.13 and FourPhonon 1.3, with our own scripts for the force constants", "known_error": "In our test of r²SCAN near 300 K on 44 crystals that are bonded in three dimensions, it lay typically 13% above single crystals' measured values and 50% above polycrystals', and one in ten was off by a factor of 2. None of those was a metal or a magnet, or held hydrogen."}, "notes": ["The crystal is taken as perfectly ordered, and any mixing of its elements on one kind of site, as in a solid solution, would usually lower the conductivity, and greatly if their masses differ widely.", "The conductivity is a mean over directions, for the perfect lattice as it is at 0 K, whether or not that survives to this temperature.", "The force constants were fitted to the forces in 142 randomly displaced supercells, with Born charges found by perturbation theory with PBEsol+U, on the crystal as relaxed in that, with a U of 2.8 eV on Cr.", "The forces are those of the ferromagnetic state that was calculated, at 0 K. Heat that the spins carry is left out, and so is their scattering of phonons. That scattering would lower the lattice's part, above all where the spins are disordered. In our test at 300 K, MnF₂, MnO and MnTe, and NiO and Fe₂O₃ with a U, came out at 0.7 to 1.4 times their measured conductivities, but Cr₂O₃ at 3.4 times.", "The strongest bonds set the cubic forces' share, which says little of a loosely held atom.", "The carriers' medians are weighted by the heat that each mode carries, and that of the free path needn't be the product of the other two. These medians follow whichever modes still carry the heat, so more scattering can raise them.", "The carriers' speed along a direction is only its part that way, and the figures that name no direction are of the mean.", "Branches are counted from the lowest at each wavevector.", "The phonons' mesh has 945 wavevectors, and a listed mode's share of the heat is that of all its equivalent wavevectors together. The modes nearest Γ also stand for the longer waves that the mesh misses, so their shares, and those of the lowest frequencies, depend on the mesh.", "Tunnelling between branches is in the conductivity, and is left out of the shares of the heat and of the medians.", "An element's sites are numbered in the order in which the structure lists them.", "The heat capacity and the diffusivity too are the vibrations' alone.", "Wavevectors q are in the reciprocal axes of the conventional cell.", "The remaining notes are on the crystal's structure and ground state.", "r²SCAN can choose the wrong magnetic order, or give one to a crystal that really has none."], "caution": "The crystal's structure or ground state is in some doubt; see the notes after the results.", "values": {"conductivity_W_per_m_K": 2.6, "conductivity_by_axis_W_per_m_K": {"a": 2.1, "b": 4.0, "c": 1.5}, "principal_conductivities_W_per_m_K": [1.5, 2.3, 4.0], "isotopically_pure_conductivity_W_per_m_K": 2.6, "conductivity_in_100_nm_grains_W_per_m_K": 1.9, "conductivity_by_axis_within_one_100_nm_grain_W_per_m_K": {"a": 1.4, "b": 3.1, "c": 1.0}, "frequency_below_which_heat_is_carried_in_100_nm_grains_cm-1": {"50%": 56, "90%": 138}, "percent_of_heat_by_the_lowest_three_branches_in_100_nm_grains": 49, "lattice_thermal_diffusivity_mm2_per_s": 1.5, "isochoric_heat_capacity_MJ_per_m3_K": 1.68, "heat_carriers": {"median_free_path_nm": 20, "median_speed_km_per_s": 2.0, "median_lifetime_ps": 8.9, "percent_of_heat_capacity_that_carries_half_the_heat": 1.3}, "heat_carriers_along_the_best_direction": {"median_speed_km_per_s": 1.7, "median_lifetime_ps": 5.4, "percent_of_heat_capacity_that_carries_half_the_heat": 2.0}, "heat_carriers_along_the_worst_direction": {"median_speed_km_per_s": 1.4, "median_lifetime_ps": 19, "percent_of_heat_capacity_that_carries_half_the_heat": 0.3}, "frequency_below_which_heat_is_carried_cm-1": {"50%": 42, "90%": 127}, "percent_of_heat_by_frequency_cm-1": {"0 to 25": 24, "25 to 50": 35, "50 to 75": 12, "75 to 100": 12, "100 to 125": 7, "125 to 150": 4, "150 to 175": 1, "175 to 200": 0, "200 to 225": 1, "over 225": 4}, "percent_of_heat_by_branch": {"1": 23, "2": 22, "3": 17, "4": 5, "5": 5, "6": 5, "7 to 30": 24}, "modes_that_carry_the_most_heat": [{"branch": 3, "at": "q = (0, 1/15, 0)", "equivalent_wavevectors": 2, "frequency_cm-1": 26, "speed_km_per_s": 4.5, "lifetime_ps": 60, "percent_of_heat": 3.6}, {"branch": 2, "at": "q = (0, 1/15, 1/7)", "equivalent_wavevectors": 4, "frequency_cm-1": 18, "speed_km_per_s": 2.2, "lifetime_ps": 120, "percent_of_heat": 2.8}, {"branch": 1, "at": "q = (1/9, 0, 0)", "equivalent_wavevectors": 2, "frequency_cm-1": 11, "speed_km_per_s": 2.0, "lifetime_ps": 220, "percent_of_heat": 2.5}, {"branch": 3, "at": "q = (1/9, 1/15, 0)", "equivalent_wavevectors": 4, "frequency_cm-1": 34, "speed_km_per_s": 4.3, "lifetime_ps": 23, "percent_of_heat": 2.1}, {"branch": 2, "at": "q = (1/9, 0, 0)", "equivalent_wavevectors": 2, "frequency_cm-1": 13, "speed_km_per_s": 2.5, "lifetime_ps": 120, "percent_of_heat": 1.9}, {"branch": 1, "at": "q = (1/9, 1/15, −1/7)", "equivalent_wavevectors": 4, "frequency_cm-1": 19, "speed_km_per_s": 2.1, "lifetime_ps": 77, "percent_of_heat": 1.7}, {"branch": 3, "at": "q = (1/9, 0, 0)", "equivalent_wavevectors": 2, "frequency_cm-1": 22, "speed_km_per_s": 4.0, "lifetime_ps": 40, "percent_of_heat": 1.7}, {"branch": 3, "at": "q = (1/9, 0, −1/7)", "equivalent_wavevectors": 2, "frequency_cm-1": 25, "speed_km_per_s": 3.6, "lifetime_ps": 39, "percent_of_heat": 1.5}], "heat_capacity_weighted_anharmonic_linewidth_percent_of_frequency": 2.0, "cubic_forces_at_classical_thermal_displacements_percent_of_harmonic": 19, "four_phonon_percent_of_heat_carrying_phonons_scattering": 10, "tunnelling_percent_of_conductivity": 4}, "structure": {"cell": {"a": 7.198, "b": 3.954, "c": 8.444, "beta": 106.55}, "sites": [["Ba", "2e", 0.1856, 0.25, 0.3118], ["Cr", "2e", 0.3298, 0.25, 0.8355], ["Se", "2e", 0.6629, 0.25, 0.3621], ["Se", "2e", 0.6896, 0.25, 0.9678], ["F", "2e", 0.0448, 0.25, 0.7544]], "relaxed_in": "r²SCAN", "starting_structure": "a calculated one from the Alexandria database"}, "ground_state": {"method": "r²SCAN", "program": "dft", "energy_above_hull_meV_per_atom": 31, "magnetic_order": "ferromagnetic", "kind_of_order_is_decided_in_this_method": false}, "notes_on_the_results": {"notes": ["The direction of the lowest principal value lies 7° from c.", "The conductivity would be 12% higher without four-phonon scattering, and 1% lower in the relaxation-time approximation.", "Our own correction for the longest sound waves, which phono3py's mesh samples poorly, gives 11% of the conductivity.", "The grains' walls are taken to scatter every phonon. The conductivity in grains includes 0.12 W/(m K) of tunnelling, which was calculated again with the walls' scattering added to the modes' widths. The values by axis within one grain include tunnelling.", "Tunnelling isn't calculated again for the mean values without four-phonon scattering and with one isotope of each element, but is held at 0.12 W/(m K).", "By the fitted force constants, the lowest optical mode at Γ is 45 cm⁻¹, with 56% of its kinetic energy on Se (44% on Se1 and 12% on Se2), 18% on F and 16% on Ba; and the lowest mode of the waves that double the cell, at q = (1/2, 1/2, 1/2), is 26 cm⁻¹, moving the atoms mostly along a, with 71% of its kinetic energy on Ba and 22% on Se (21% on Se1). Under 40 cm⁻¹ the fit can be off by tens of cm⁻¹, and can hide a weak instability. A mode can be low because its atoms are heavy, so these shares needn't show which atom is held most loosely.", "A separate calculation of its harmonic spectrum, by frozen waves, found no imaginary mode at its own wavevectors.", "The remaining notes are on the crystal's structure and ground state.", "The magnetic order is undecided, since the lowest states are too close to rank with confidence.", "The gap depends on the order: in r²SCAN and on the same k-points, another state, with opposed spins and no net moment, has a gap that is 0.06 eV wider.", "Without a U, the gap in r²SCAN of a compound with moments on an open d shell can be several times too narrow."]}, "run_times": {"this_property": ["Drawing of randomly displaced supercells: 2 s on 4 vCPUs (AMD EPYC).", "r²SCAN single point, 146 runs (spin-polarised): from 8 s (30 atoms, 2×2×2 k-mesh) to 65 s (50 atoms, 24 k-points) on 16 vCPUs, summing to 52 min.", "PBEsol+U single point, 3 runs (10 atoms, spin-polarised): from 8 s (36 k-points) to 31 s (192 k-points) on 4 vCPUs (AMD EPYC), summing to 62 s.", "PBEsol+U relaxation (10 atoms, 80 k-points, spin-polarised, 7 steps): 15 s on 16 vCPUs (Intel Xeon).", "PBEsol+U single point with band energies, 3 runs (10 atoms, 168 k-points, spin-polarised): from 11 s (bands at 25 k-points) to 17 s (bands at 192 k-points) on 16 vCPUs (AMD EPYC), summing to 43 s.", "PBEsol+U DFPT permittivity and Born charges with their ground state (10 atoms, 100 k-points, further k-points of its own for the field's response, spin-polarised): 65 s on 16 vCPUs (AMD EPYC).", "phono3py and FourPhonon, phonon Boltzmann transport with three-phonon scattering and randomly sampled four-phonon processes, after a fit of force constants to given forces (10 atoms, 945 three-phonon q-points): 4.9 min on 16 vCPUs (Intel Xeon).", "Together these used 16 vCPU-hours."]}}